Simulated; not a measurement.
{"formula": "Sc(BH4)3", "space_group": "Fm-3c", "property": "band gap", "method": {"name": "HSE06, without phonons or spin–orbit coupling, but for the values that name the coupling", "program": "dft", "known_error": "In our tests on crystals other than halides to which it gave 4 to 6 eV, HSE06 missed 14 measured band gaps by 0.4 eV on average, nearly always too narrow, and 28 edges of absorption by as much, either way."}, "values": {"band_gap_eV": 4.93, "gap_type": "direct", "valence_top_at": "Γ", "conduction_bottom_at": "Γ", "least_direct_gap_eV": 4.93, "band_gap_with_spin_orbit_eV": 4.92}, "structure": {"cell": {"a": 10.419}, "sites": [["Sc", "8b", 0, 0, 0], ["B", "24c", 0.25, 0, 0], ["H", "96i", 0, 0.0974, 0.1848]], "relaxed_in": "r²SCAN", "starting_structure": "a calculated one from the Alexandria database"}, "ground_state": {"method": "r²SCAN", "program": "dft", "energy_above_hull_meV_per_atom": 0, "band_gap_eV": 3.97, "magnetic_order": "none"}, "notes_on_the_results": {"notes": ["The gap with spin–orbit coupling is HSE06's, less the 0.01 eV that the coupling takes from the gap in r²SCAN on this structure."]}, "run_times": {"this_property": ["HSE06 single point with band energies (32 atoms, 16 k-points, bands at 2 k-points): 6 s on 16 vCPUs (AMD EPYC).", "r²SCAN+SOC single point with band energies (32 atoms, 3×3×3 k-mesh, with a search for the band edges over many further k-points): 6 s on 16 vCPUs (AMD EPYC).", "Together these used 3.2 vCPU-minutes.", "Of these, the runs added for a study of the band edges with spin–orbit coupling (methods run: r²SCAN+SOC) used 96 vCPU-seconds.", "A calculation may also rest on runs that weren't added for it."]}}